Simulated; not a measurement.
{"formula": "V10Ge3Si3", "space_group": "Fmm2", "property": "plasma frequency and Fermi velocity", "method": {"name": "r²SCAN", "program": "The DFT code and BoltzTraP2 26.3.1", "known_error": "In our tests on 28 metals, its plasma frequencies missed the measured ones by 13% in the median and were mostly too high, most of all in the magnets Fe and FeSn, at 1.7 and 2.6 times the measured."}, "notes": ["BoltzTraP2 interpolated the bands from 2130 irreducible k-points. The sums over the Fermi surface are at 300 K, without spin–orbit coupling. The plasma frequency is Drude's, unscreened. All electrons are taken to have one mean free path λ, which isn't calculated. Correlations that make electrons heavier are left out.", "These are the figures of the magnetic order that is given, and can change much with that order."], "caution": "The crystal's structure or ground state is in some doubt; see the notes after the results.", "values": {"plasma_frequency_eV": 1.32, "rms_fermi_velocity_1e5_m_per_s": 1.74, "resistivity_times_mean_free_path_1e-16_ohm_m2": 54.4, "lowest_plasma_frequency_eV": 1.27, "highest_plasma_frequency_eV": 1.38, "resistivity_times_mean_free_path_along_best_axis_1e-16_ohm_m2": 52.4, "resistivity_times_mean_free_path_along_worst_axis_1e-16_ohm_m2": 56.1}, "structure": {"cell": {"a": 4.781, "b": 13.345, "c": 13.398}, "sites": [["V", "8c", 0, 0.0977, 0], ["V", "8c", 0, 0.098, 0.3444], ["V", "8c", 0, 0.1737, 0.5745], ["V", "8c", 0, 0.1756, 0.7674], ["V", "8d", 0.248, 0, 0.1688], ["Ge", "4a", 0, 0, 0.8361], ["Ge", "8b", 0.25, 0.25, 0.4214], ["Si", "4a", 0, 0, 0.5057], ["Si", "8c", 0, 0.165, 0.1715]], "relaxed_in": "r²SCAN", "starting_structure": "a calculated one from the Materials Project"}, "ground_state": {"method": "r²SCAN", "program": "dft", "energy_above_hull_meV_per_atom": 37, "magnetic_order": "antiferromagnetic"}, "notes_on_the_results": {"notes": ["The plasma frequency is 1.38 eV along a, 1.30 along b and 1.27 along c, with a root mean square of 1.32. On their own k-mesh, these sums have 0.29 states per eV and atom at the Fermi level.", "The resistivity times λ is 52.4 × 10⁻¹⁶ Ω m² along b, 54.7 along a and 56.1 along c, with a harmonic mean of 54.4.", "The remaining notes are on the crystal's structure and ground state.", "Learned potentials relaxed some other structures of this formula and put them higher, and DFT didn't calculate them, so one may still be lower.", "Only some starts reach its moments, and DFT often gives such a metal moments that the real one lacks, so this one's may not be real."]}, "run_times": {"this_property": ["r²SCAN single point with band energies, 11 runs (16 atoms, 648 k-points, spin-polarised): from 98 s (bands at 104 k-points) to 2.8 min (bands at 532 k-points) on 16 vCPUs (AMD EPYC), summing to 25 min.", "BoltzTraP2, band interpolation and Boltzmann transport, 4 runs (16 atoms, 18 bands): from 7 s (104 irreducible k-points) to 32 s (2,130 irreducible k-points) on 4 vCPUs (AMD EPYC), summing to 56 s.", "Together these used 6.8 vCPU-hours."]}}